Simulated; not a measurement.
{"formula": "K2NaGaBr4", "space_group": "P2/m", "property": "Bader charges", "method": {"name": "r²SCAN+rVV10, with Bader's analysis of the density", "program": "our DFT code", "known_error": "In our tests on over 100 crystals, our DFT code's and VASP's mean charges of an element differed by 0.01 e in the median, and by about 0.3 e at most, in perchlorates, where our DFT code's match a calculation with all the electrons."}, "notes": ["A Bader charge is not an oxidation state: in a salt it's usually smaller, and in an alloy it also counts how the atoms share the space.", "Our own script averages the atoms' charges, and gives any maximum of the density on a bond between two like atoms of a non-metal or metalloid to those atoms.", "The remaining notes are on the crystal's structure and ground state.", "The gap of a halide in r²SCAN+rVV10 is typically 25 to 35% too narrow, by our tests."], "structure": {"cell": {"a": 7.705, "b": 4.452, "c": 7.769, "beta": 109.31}, "sites": [["K", "1a", 0, 0, 0], ["K", "1f", 0, 0.5, 0.5], ["Na", "1e", 0.5, 0.5, 0], ["Ga", "1g", 0.5, 0, 0.5], ["Br", "2m", 0.2716, 0, 0.7648], ["Br", "2n", 0.267, 0.5, 0.2468]], "relaxed_in": "r²SCAN+rVV10", "starting_structure": "a calculated one from the Alexandria database"}, "values": {"mean_charges_e": {"K": 0.83, "Na": 0.88, "Ga": 0.66, "Br": -0.8}, "mean_basin_volumes_Å3": {"K": 21.4, "Na": 10.2, "Ga": 24.4, "Br": 43.5}}, "ground_state": {"method": "r²SCAN+rVV10", "program": "our DFT code", "energy_above_hull_meV_per_atom": 79, "magnetic_order": "none"}, "run_times": {"this_property": ["Our DFT code, r²SCAN+rVV10 single point with Bader charges (8 atoms, 144 k-points): 25 s on 4 vCPUs (Intel Xeon)."]}}